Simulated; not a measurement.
{"formula": "LiBiHgF6", "space_group": "P-31c", "property": "effective masses", "method": {"name": "r²SCAN without spin–orbit coupling or phonons, as the bare bands' conductivity masses, averaged over each edge's carriers at 300 K", "program": "The DFT code and BoltzTraP2 26.3.1", "known_error": "Without spin–orbit coupling, masses in compounds of Tl, Pb, Bi, Po or At can be far off, and in our tests on two lead chalcogenides were about four times the measured ones or more."}, "notes": ["A carrier's mass is the harmonic mean over directions.", "The distance to the next band is the least at one k-point, among the states within 0.1 eV of the edge.", "Spin–orbit coupling on its heavy atoms can change the masses markedly.", "Coordinates of k are in the reciprocal axes of the conventional cell.", "The remaining notes are on the crystal's structure and ground state.", "Without spin–orbit coupling, the gap in r²SCAN of a compound of Pb, Bi or Po can be far wider than the real one, as it is in PbTe and Bi₂Te₃.", "With spin–orbit coupling a gap in r²SCAN is usually too narrow, so it needn't be nearer the real one than the gap without."], "values": {"electron_mass_mₑ": 0.89, "electron_masses_by_direction_mₑ": {"in the ab plane": 0.82, "along c": 1.1}, "electron_density_of_states_mass_mₑ": 0.86, "effective_density_of_conduction_states_at_300_K_per_cm3": 2e+19, "conduction_bottom_at": "Γ", "distance_to_the_next_conduction_band_eV": 0.44, "hole_mass_mₑ": 1.6, "hole_masses_by_direction_mₑ": {"in the ab plane": 1.8, "along c": 1.3}, "hole_density_of_states_mass_mₑ": 2.5, "effective_density_of_valence_states_at_300_K_per_cm3": 9.8e+19, "valence_top_at": "near k = (0.34, 0.32, 0.46)", "distance_to_the_next_valence_band_eV": 0.38}, "structure": {"cell": {"a": 5.522, "c": 9.892}, "sites": [["Li", "2c", "1/3", "2/3", 0.25], ["Bi", "2b", 0, 0, 0], ["Hg", "2d", "2/3", "1/3", 0.25], ["F", "12i", 0.0359, 0.3537, 0.1327]], "relaxed_in": "r²SCAN", "starting_structure": "a calculated one from the Alexandria database"}, "ground_state": {"method": "r²SCAN", "program": "dft", "energy_above_hull_meV_per_atom": 64, "magnetic_order": "none"}, "run_times": {"this_property": ["r²SCAN single point with band energies, 2 runs (18 atoms, 48 k-points): 15 s (bands at 1 k-point) and 33 s (bands at 40 k-points) on 4 vCPUs (Intel Xeon).", "r²SCAN single point with band energies, 4 runs (18 atoms, 48 k-points): from 10 s (bands at 67 k-points) to 23 s (bands at 320 k-points) on 16 vCPUs (Intel Xeon), summing to 69 s.", "BoltzTraP2, band interpolation and Boltzmann transport (18 atoms, 4 bands, 292 irreducible k-points): 7 s on 4 vCPUs (AMD EPYC).", "Together these used 22 vCPU-minutes."]}}